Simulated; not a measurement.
{"formula": "CaLaCo4Si2", "space_group": "P-6m2", "property": "plasma frequency and Fermi velocity", "method": {"name": "r²SCAN", "program": "The DFT code and BoltzTraP2 26.3.1", "known_error": "In our tests on 28 metals, its plasma frequencies missed the measured ones by 13% in the median and were mostly too high, most of all in the magnets Fe and FeSn, at 1.7 and 2.6 times the measured."}, "notes": ["BoltzTraP2 interpolated the bands from 960 irreducible k-points. The sums over the Fermi surface are at 300 K, without spin–orbit coupling. The plasma frequency is Drude's, unscreened. All electrons are taken to have one mean free path λ, which isn't calculated. Correlations that make electrons heavier are left out.", "These are the figures of the magnetic order that is given, and can change much with that order.", "The remaining notes are on the crystal's structure and ground state.", "r²SCAN puts the magnetic metals Cr, Fe and Co too low in energy beside many of their compounds, so one that has been made can seem unstable, most of all where that element is among its competing phases.", "r²SCAN can give a metal moments that are too large, or that the real one lacks, and can choose the wrong order."], "caution": "The crystal's structure or ground state is in some doubt; see the notes after the results.", "values": {"plasma_frequency_eV": 3.3, "rms_fermi_velocity_1e5_m_per_s": 3.53, "resistivity_times_mean_free_path_1e-16_ohm_m2": 20.3, "lowest_plasma_frequency_eV": 1.4, "highest_plasma_frequency_eV": 3.92, "resistivity_times_mean_free_path_along_best_axis_1e-16_ohm_m2": 15.8, "resistivity_times_mean_free_path_along_worst_axis_1e-16_ohm_m2": 46.8}, "structure": {"cell": {"a": 4.046, "c": 10.33}, "sites": [["Ca", "1a", 0, 0, 0], ["La", "1d", "1/3", "2/3", 0.5], ["Co", "2g", 0, 0, 0.2653], ["Co", "2h", "1/3", "2/3", 0.2239], ["Si", "2i", "2/3", "1/3", 0.2543]], "relaxed_in": "r²SCAN", "starting_structure": "a calculated one from the Open Quantum Materials Database"}, "ground_state": {"method": "r²SCAN", "program": "dft", "energy_above_hull_meV_per_atom": 82, "magnetic_order": "antiferromagnetic", "kind_of_order_is_decided_in_this_method": false}, "notes_on_the_results": {"notes": ["The plasma frequency is 3.92 eV in the ab plane and 1.40 along c, with a root mean square of 3.30. On their own k-mesh, these sums have 0.62 states per eV and atom at the Fermi level.", "The resistivity times λ is 15.8 × 10⁻¹⁶ Ω m² in the ab plane and 46.8 along c, with a harmonic mean of 20.3.", "The remaining notes are on the crystal's structure and ground state.", "The magnetic order is undecided, since the lowest states are too close to rank with confidence."]}, "run_times": {"this_property": ["r²SCAN single point with band energies, 11 runs (16 atoms, 432 k-points, spin-polarised): from 44 s (bands at 90 k-points) to 2.8 min (bands at 320 k-points) on 16 vCPUs, summing to 18 min.", "BoltzTraP2, band interpolation and Boltzmann transport, 5 runs (16 atoms, 22 bands): from 10 s (38 irreducible k-points) to 19 s (960 irreducible k-points) on 4 vCPUs (Intel Xeon), summing to 64 s.", "Together these used 4.8 vCPU-hours."]}}